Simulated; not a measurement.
{"series": "Core levels of the products of the adsorption of AcOH on hexagonal La₂O₃(0001)", "what_changes": "how the surface is ended", "about": "These values are gathered from the members' own records, and the series may have further members that aren't given here. A pair of members is compared in the methods that have both. The methods disagree on it if two put it in opposite orders, each by more than any stated margin, and it's otherwise too close to tell if one is within that margin. Signs are counted likewise. A percentage is null where the mean size is within the margin. Agreement between methods doesn't show that they're right.", "quantities": [{"quantity": "O 1s binding energy from the clean face's vacuum level, in eV", "methods_and_checks": ["Plane-wave PAW DFT in VASP 6.6.1, as the difference of total energies with and without a core hole, corrected on a surface for the hole's periodic images. Each functional takes the same structure, which r²SCAN+rVV10 in our DFT code relaxed, mostly from a learned potential's proposal. Each element's binding energies are tied to one measured line, so the functionals' agreement on their size shows little, and it's their changes between members that test them. The runs have a frozen core, and on our test molecules r²SCAN's 2p shifts of Al, Si, P and S were on average 6 to 7% larger than all-electron PySCF's, by up to 0.6 eV, and some metals' were off by as large a share or more. A small shift whose initial- and final-state parts nearly cancel can be off by a larger one. A member with unlike atoms of an element gives the sort that its note names. Unless the quantity names an element, that atom can be of another element from one member to the next, as the one that binds comes first. Outside metals each face has its own zero, its vacuum level, so a change of binding energy between faces includes that of their potentials, and spectra wouldn't show it as it stands. Members can differ in their site and coverage, and their own records have the known errors."], "members": [{"member": "bare hexagonal La₂O₃(0001)", "note": "1s of O in C2H3O2, bonded to C, and to 2 La of the surface; its own record has a doubt; its sort is unchecked against measurements. Its energy was slow to settle, as La₂O₃'s is without a hole too.", "r²SCAN": 536.31, "HSE06": 536.31, "PBEsol": 536.35}, {"member": "hydroxylated hexagonal La₂O₃(0001), with 10.0 OH per nm²", "note": "1s of O in C2H3O2, bonded to C, and to La of the surface; its own record has a doubt; its sort is unchecked against measurements. Its energy was slow to settle, as La₂O₃'s is without a hole too.", "r²SCAN": 535.35, "HSE06": 535.31, "PBEsol": 535.43}], "agreement": {"margin": 0.1, "all methods": {"on_each_member's_sign": {"agree": 2, "disagree": 0}, "on_each_pair's_order": {"agree": 1, "disagree": 0}}, "HSE06 against r²SCAN": {"on_each_member's_sign": {"agree": 2, "disagree": 0}, "on_each_pair's_order": {"agree": 1, "disagree": 0}, "mean_difference": -0.02, "mean_absolute_difference_as_percent_of_the_mean_size": 0.0, "mean_absolute_difference_in_changes_between_members_as_percent_of_their_mean_size": 4.2}, "PBEsol against r²SCAN": {"on_each_member's_sign": {"agree": 2, "disagree": 0}, "on_each_pair's_order": {"agree": 1, "disagree": 0}, "mean_difference": 0.06, "mean_absolute_difference_as_percent_of_the_mean_size": 0.0, "mean_absolute_difference_in_changes_between_members_as_percent_of_their_mean_size": 4.2}}}, {"quantity": "shift from free AcOH's O bonded to C, in eV", "methods_and_checks": ["Plane-wave PAW DFT in VASP 6.6.1, as the difference of total energies with and without a core hole, corrected on a surface for the hole's periodic images. Each functional takes the same structure, which r²SCAN+rVV10 in our DFT code relaxed, mostly from a learned potential's proposal. Each element's binding energies are tied to one measured line, so the functionals' agreement on their size shows little, and it's their changes between members that test them. The runs have a frozen core, and on our test molecules r²SCAN's 2p shifts of Al, Si, P and S were on average 6 to 7% larger than all-electron PySCF's, by up to 0.6 eV, and some metals' were off by as large a share or more. A small shift whose initial- and final-state parts nearly cancel can be off by a larger one. A member with unlike atoms of an element gives the sort that its note names. Unless the quantity names an element, that atom can be of another element from one member to the next, as the one that binds comes first. Outside metals each face has its own zero, its vacuum level, so a change of binding energy between faces includes that of their potentials, and spectra wouldn't show it as it stands. Members can differ in their site and coverage, and their own records have the known errors."], "members": [{"member": "bare hexagonal La₂O₃(0001)", "note": "1s of O in C2H3O2, bonded to C, and to 2 La of the surface; counted from free AcOH's O bonded to C; its own record has a doubt; its sort is unchecked against measurements. Its energy was slow to settle, as La₂O₃'s is without a hole too.", "r²SCAN": -1.87, "HSE06": -1.88, "PBEsol": -1.91}, {"member": "hydroxylated hexagonal La₂O₃(0001), with 10.0 OH per nm²", "note": "1s of O in C2H3O2, bonded to C, and to La of the surface; counted from free AcOH's O bonded to C; its own record has a doubt; its sort is unchecked against measurements. Its energy was slow to settle, as La₂O₃'s is without a hole too.", "r²SCAN": -2.84, "HSE06": -2.88, "PBEsol": -2.83}], "agreement": {"margin": 0.1, "all methods": {"on_each_member's_sign": {"agree": 2, "disagree": 0}, "on_each_pair's_order": {"agree": 1, "disagree": 0}}, "HSE06 against r²SCAN": {"on_each_member's_sign": {"agree": 2, "disagree": 0}, "on_each_pair's_order": {"agree": 1, "disagree": 0}, "mean_difference": -0.025, "mean_absolute_difference_as_percent_of_the_mean_size": 1.1, "mean_absolute_difference_in_changes_between_members_as_percent_of_their_mean_size": 3.1}, "PBEsol against r²SCAN": {"on_each_member's_sign": {"agree": 2, "disagree": 0}, "on_each_pair's_order": {"agree": 1, "disagree": 0}, "mean_difference": -0.015, "mean_absolute_difference_as_percent_of_the_mean_size": 1.1, "mean_absolute_difference_in_changes_between_members_as_percent_of_their_mean_size": 5.2}}}, {"quantity": "C 1s binding energy from the clean face's vacuum level, in eV", "methods_and_checks": ["Plane-wave PAW DFT in VASP 6.6.1, as the difference of total energies with and without a core hole, corrected on a surface for the hole's periodic images. Each functional takes the same structure, which r²SCAN+rVV10 in our DFT code relaxed, mostly from a learned potential's proposal. Each element's binding energies are tied to one measured line, so the functionals' agreement on their size shows little, and it's their changes between members that test them. The runs have a frozen core, and on our test molecules r²SCAN's 2p shifts of Al, Si, P and S were on average 6 to 7% larger than all-electron PySCF's, by up to 0.6 eV, and some metals' were off by as large a share or more. A small shift whose initial- and final-state parts nearly cancel can be off by a larger one. A member with unlike atoms of an element gives the sort that its note names. Unless the quantity names an element, that atom can be of another element from one member to the next, as the one that binds comes first. Outside metals each face has its own zero, its vacuum level, so a change of binding energy between faces includes that of their potentials, and spectra wouldn't show it as it stands. Members can differ in their site and coverage, and their own records have the known errors."], "members": [{"member": "bare hexagonal La₂O₃(0001)", "note": "1s of C in C2H3O2, bonded to 2 O and C, and to La of the surface; its own record has a doubt; its sort is unchecked against measurements. Its energy was slow to settle, as La₂O₃'s is without a hole too.", "r²SCAN": 293.18, "HSE06": 293.48, "PBEsol": 293.11}, {"member": "hydroxylated hexagonal La₂O₃(0001), with 10.0 OH per nm²", "note": "1s of C in C2H3O2, bonded to 2 O and C; its own record has a doubt; its sort is unchecked against measurements. Its energy was slow to settle, as La₂O₃'s is without a hole too.", "r²SCAN": 292.39, "HSE06": 292.63, "PBEsol": 292.31}], "agreement": {"margin": 0.1, "all methods": {"on_each_member's_sign": {"agree": 2, "disagree": 0}, "on_each_pair's_order": {"agree": 1, "disagree": 0}}, "HSE06 against r²SCAN": {"on_each_member's_sign": {"agree": 2, "disagree": 0}, "on_each_pair's_order": {"agree": 1, "disagree": 0}, "mean_difference": 0.27, "mean_absolute_difference_as_percent_of_the_mean_size": 0.1, "mean_absolute_difference_in_changes_between_members_as_percent_of_their_mean_size": 7.6}, "PBEsol against r²SCAN": {"on_each_member's_sign": {"agree": 2, "disagree": 0}, "on_each_pair's_order": {"agree": 1, "disagree": 0}, "mean_difference": -0.075, "mean_absolute_difference_as_percent_of_the_mean_size": 0.0, "mean_absolute_difference_in_changes_between_members_as_percent_of_their_mean_size": 1.3}}}, {"quantity": "shift from free AcOH's C bonded to 2 O and C, in eV", "methods_and_checks": ["Plane-wave PAW DFT in VASP 6.6.1, as the difference of total energies with and without a core hole, corrected on a surface for the hole's periodic images. Each functional takes the same structure, which r²SCAN+rVV10 in our DFT code relaxed, mostly from a learned potential's proposal. Each element's binding energies are tied to one measured line, so the functionals' agreement on their size shows little, and it's their changes between members that test them. The runs have a frozen core, and on our test molecules r²SCAN's 2p shifts of Al, Si, P and S were on average 6 to 7% larger than all-electron PySCF's, by up to 0.6 eV, and some metals' were off by as large a share or more. A small shift whose initial- and final-state parts nearly cancel can be off by a larger one. A member with unlike atoms of an element gives the sort that its note names. Unless the quantity names an element, that atom can be of another element from one member to the next, as the one that binds comes first. Outside metals each face has its own zero, its vacuum level, so a change of binding energy between faces includes that of their potentials, and spectra wouldn't show it as it stands. Members can differ in their site and coverage, and their own records have the known errors."], "members": [{"member": "bare hexagonal La₂O₃(0001)", "note": "1s of C in C2H3O2, bonded to 2 O and C, and to La of the surface; counted from free AcOH's C bonded to 2 O and C; its own record has a doubt; its sort is unchecked against measurements. Its energy was slow to settle, as La₂O₃'s is without a hole too.", "r²SCAN": -2.08, "HSE06": -2.0, "PBEsol": -2.05}, {"member": "hydroxylated hexagonal La₂O₃(0001), with 10.0 OH per nm²", "note": "1s of C in C2H3O2, bonded to 2 O and C; counted from free AcOH's C bonded to 2 O and C; its own record has a doubt; its sort is unchecked against measurements. Its energy was slow to settle, as La₂O₃'s is without a hole too.", "r²SCAN": -2.87, "HSE06": -2.84, "PBEsol": -2.86}], "agreement": {"margin": 0.1, "all methods": {"on_each_member's_sign": {"agree": 2, "disagree": 0}, "on_each_pair's_order": {"agree": 1, "disagree": 0}}, "HSE06 against r²SCAN": {"on_each_member's_sign": {"agree": 2, "disagree": 0}, "on_each_pair's_order": {"agree": 1, "disagree": 0}, "mean_difference": 0.055, "mean_absolute_difference_as_percent_of_the_mean_size": 2.2, "mean_absolute_difference_in_changes_between_members_as_percent_of_their_mean_size": 6.3}, "PBEsol against r²SCAN": {"on_each_member's_sign": {"agree": 2, "disagree": 0}, "on_each_pair's_order": {"agree": 1, "disagree": 0}, "mean_difference": 0.02, "mean_absolute_difference_as_percent_of_the_mean_size": 0.8, "mean_absolute_difference_in_changes_between_members_as_percent_of_their_mean_size": 2.5}}}, {"quantity": "shift from free AcOH's C bonded to 3 H and C, in eV", "methods_and_checks": ["Plane-wave PAW DFT in VASP 6.6.1, as the difference of total energies with and without a core hole, corrected on a surface for the hole's periodic images. Each functional takes the same structure, which r²SCAN+rVV10 in our DFT code relaxed, mostly from a learned potential's proposal. Each element's binding energies are tied to one measured line, so the functionals' agreement on their size shows little, and it's their changes between members that test them. The runs have a frozen core, and on our test molecules r²SCAN's 2p shifts of Al, Si, P and S were on average 6 to 7% larger than all-electron PySCF's, by up to 0.6 eV, and some metals' were off by as large a share or more. A small shift whose initial- and final-state parts nearly cancel can be off by a larger one. A member with unlike atoms of an element gives the sort that its note names. Unless the quantity names an element, that atom can be of another element from one member to the next, as the one that binds comes first. Outside metals each face has its own zero, its vacuum level, so a change of binding energy between faces includes that of their potentials, and spectra wouldn't show it as it stands. Members can differ in their site and coverage, and their own records have the known errors."], "members": [{"member": "bare hexagonal La₂O₃(0001)", "note": "1s of C in C2H3O2, bonded to 3 H and C; counted from free AcOH's C bonded to 3 H and C; its own record has a doubt; its sort is unchecked against measurements. Its energy was slow to settle, as La₂O₃'s is without a hole too.", "r²SCAN": -1.42, "HSE06": -1.37, "PBEsol": -1.49}, {"member": "hydroxylated hexagonal La₂O₃(0001), with 10.0 OH per nm²", "note": "1s of C in C2H3O2, bonded to 3 H and C; counted from free AcOH's C bonded to 3 H and C; its own record has a doubt; its sort is unchecked against measurements. Its energy was slow to settle, as La₂O₃'s is without a hole too.", "r²SCAN": -2.16, "HSE06": -2.13, "PBEsol": -2.18}], "agreement": {"margin": 0.1, "all methods": {"on_each_member's_sign": {"agree": 2, "disagree": 0}, "on_each_pair's_order": {"agree": 1, "disagree": 0}}, "HSE06 against r²SCAN": {"on_each_member's_sign": {"agree": 2, "disagree": 0}, "on_each_pair's_order": {"agree": 1, "disagree": 0}, "mean_difference": 0.04, "mean_absolute_difference_as_percent_of_the_mean_size": 2.2, "mean_absolute_difference_in_changes_between_members_as_percent_of_their_mean_size": 2.7}, "PBEsol against r²SCAN": {"on_each_member's_sign": {"agree": 2, "disagree": 0}, "on_each_pair's_order": {"agree": 1, "disagree": 0}, "mean_difference": -0.045, "mean_absolute_difference_as_percent_of_the_mean_size": 2.5, "mean_absolute_difference_in_changes_between_members_as_percent_of_their_mean_size": 6.8}}}, {"quantity": "shift from the substrate's own line, of a surface atom that the species has changed, in eV", "methods_and_checks": ["Plane-wave PAW DFT in VASP 6.6.1, as the difference of total energies with and without a core hole, corrected on a surface for the hole's periodic images. Each functional takes the same structure, which r²SCAN+rVV10 in our DFT code relaxed, mostly from a learned potential's proposal. Each element's binding energies are tied to one measured line, so the functionals' agreement on their size shows little, and it's their changes between members that test them. The runs have a frozen core, and on our test molecules r²SCAN's 2p shifts of Al, Si, P and S were on average 6 to 7% larger than all-electron PySCF's, by up to 0.6 eV, and some metals' were off by as large a share or more. A small shift whose initial- and final-state parts nearly cancel can be off by a larger one. A member with unlike atoms of an element gives the sort that its note names. Unless the quantity names an element, that atom can be of another element from one member to the next, as the one that binds comes first. Outside metals each face has its own zero, its vacuum level, so a change of binding energy between faces includes that of their potentials, and spectra wouldn't show it as it stands. Members can differ in their site and coverage, and their own records have the known errors."], "members": [{"member": "bare hexagonal La₂O₃(0001)", "note": "1s of surface O bonded to H and 3 La; its own record has a doubt; its sort is unchecked against measurements. Its energy was slow to settle, as La₂O₃'s is without a hole too.", "r²SCAN": 2.83, "HSE06": 2.9, "PBEsol": 2.57}, {"member": "hydroxylated hexagonal La₂O₃(0001), with 10.0 OH per nm²", "note": "1s of surface O bonded to 2 H and 2 La; its own record has a doubt; its sort is unchecked against measurements. Its energy was slow to settle, as La₂O₃'s is without a hole too.", "r²SCAN": 4.04, "HSE06": 4.11, "PBEsol": 3.67}], "agreement": {"margin": 0.1, "all methods": {"on_each_member's_sign": {"agree": 2, "disagree": 0}, "on_each_pair's_order": {"agree": 1, "disagree": 0}}, "HSE06 against r²SCAN": {"on_each_member's_sign": {"agree": 2, "disagree": 0}, "on_each_pair's_order": {"agree": 1, "disagree": 0}, "mean_difference": 0.07, "mean_absolute_difference_as_percent_of_the_mean_size": 2.0, "mean_absolute_difference_in_changes_between_members_as_percent_of_their_mean_size": 0.0}, "PBEsol against r²SCAN": {"on_each_member's_sign": {"agree": 2, "disagree": 0}, "on_each_pair's_order": {"agree": 1, "disagree": 0}, "mean_difference": -0.315, "mean_absolute_difference_as_percent_of_the_mean_size": 9.2, "mean_absolute_difference_in_changes_between_members_as_percent_of_their_mean_size": 9.1}}}]}